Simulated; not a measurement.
{"title": "Te in place of Ge, by its depth in Ge(001)-2×1, strained by −3.0% in its plane", "sort": "surface segregation", "process": "epitaxy on Ge from the vapour, or its doping, pretreatment or contamination", "equation": "Te (deep) + Ge (shallow) → Te (shallow) + Ge (deep)", "surface": "Ge(001)-2×1, strained by −3.0% in its plane: rows of dimers, four to a cell. It is clean.", "series": [{"series": "surface segregation, as the dopant changes (crystal: Ge; face: (001)-2×1; cover: none; strain: strained by −3.0% in its plane; in a cell of four dimers)", "what_changes": "the dopant", "here": "Te"}, {"series": "surface segregation, as the strain changes (dopant: Te; crystal: Ge; face: (001)-2×1; cover: none; in a cell of four dimers)", "what_changes": "the strain", "here": "strained by −3.0% in its plane"}, {"series": "surface segregation, as the crystal changes (dopant: Te; face: (001)-2×1; cover: none; strain: strained by −3.0% in its plane)", "what_changes": "the crystal", "here": "Ge, in a cell of four dimers"}], "method": {"slab": "The slab has 14 atomic layers, and was built, before its strain, at the bulk's r²SCAN+rVV10 lattice constants. Its lowest two layers are held, as is the underside's ending of H. The top's reconstruction and cover were chosen, and weren't tested against others. The dopant was relaxed from the lattice's sites, and from those with four neighbours in the lattice also with one bond stretched. No other form, such as an interstitial, was searched for. For this record DFT relaxed all but the 32 held atoms of the slab's 128 (Ge₁₁₁H₁₆Te), in a periodic cell of 10.97 by 10.97 Å at 90° (1.20 nm²) that is 32.5 Å high.", "dft": "Plane-wave PAW DFT in our DFT code, with a cutoff of 510 eV (around which the plane waves fade out), a 2×2 mesh of k-points shifted from Γ by 0.5 and 0.5 of a step, Gaussian smearing of 0.02 eV and a dipole correction. Structures were converged on r²SCAN+rVV10's own forces, to 0.03 eV/Å unless a doubt says otherwise, by our optimiser, in which a learned potential only chooses the next point. Each energy is then a single point with a search for lower electronic states, magnetic ones included. The values in HSE06-D3(BJ), rev-vdW-DF2 and RPBE are such single points on r²SCAN+rVV10's structures, and not those methods' own minima or saddles. RPBE has no dispersion term, so can put a state that dispersion binds, as it does a large adsorbed molecule, far too high.", "search": "Each slab was relaxed by DFT from the built lattice, with no search for rebuilt forms, so a lower form may exist.", "warnings": "The optimiser's points go through the program's interface for dynamics, which can warn of a trajectory's energy whenever the search jumps to an unrelated structure. A real change of electronic state at a given structure shows against its single point, and is then listed as a doubt."}, "known_errors": ["This sort of step missed our check against measurements. Against 6 measured segregation enthalpies on Si(001) and Ge(001), r²SCAN+rVV10 was off by 0.29 eV on average (53% of their mean size), and too low in 4. On the same structures the error was 0.30 eV (53%) in HSE06-D3(BJ), 0.26 eV (47%) in rev-vdW-DF2, 0.28 eV (51%) in RPBE. Of 9 differences over 0.3 eV between those cases, r²SCAN+rVV10 had the right sign in 8, and was off by 0.39 eV (72%) on average. The references are all one laboratory's, from growth that may not have reached equilibrium, and no compound was checked.", "On our structures, mostly of non-metals, VASP's single points repeated 133 of r²SCAN+rVV10's barriers to 0.008 eV on average (1% of their mean size), and 159 reaction energies to 0.012 eV (1%). A finer k-mesh moved such values by under 0.01 eV on average (under 1%), and by 0.17 eV at most.", "Segregation energies can depend more on the k-mesh than that average, where the dopant gives a carrier. A dopant can also give its carrier to the surface's own states, and its energy then needn't have levelled off by the deep reference's layer.", "Energies are electronic ones, extrapolated to no smearing, with no zero-point, thermal or entropy terms and no spin–orbit coupling. They hold for this slab and coverage, and the slab's size wasn't varied for this case."], "doubts": ["Some of these results are doubtful; see the notes after them."], "values": [{"quantity": "segregation energy to the top atomic layer", "definition": "The neutral slab's energy with the Te atom there, less that with it in the ninth atomic layer, so it's negative where the shallower site is favoured. There is one Te atom to 120 Å² of the face, so neither state is the dilute bulk's. A state whose carrier was spread out was also relaxed from the structure and moments of one in which it's trapped.", "eV": {"r²SCAN+rVV10": -3.65, "HSE06-D3(BJ)": -3.82, "rev-vdW-DF2": -3.07, "RPBE": -3.14}, "agreement": "The slab's 3 methods with dispersion agree on the sign, and span 0.75 eV, or 21% of r²SCAN+rVV10's value. RPBE, without dispersion, has the same sign as r²SCAN+rVV10."}, {"quantity": "segregation energy to the second atomic layer", "definition": "As for the value before, at this site.", "eV": {"r²SCAN+rVV10": -2.07, "HSE06-D3(BJ)": -2.25, "rev-vdW-DF2": -1.8, "RPBE": -1.86}, "agreement": "The slab's 3 methods with dispersion agree on the sign, and span 0.45 eV, or 22% of r²SCAN+rVV10's value. RPBE, without dispersion, has the same sign as r²SCAN+rVV10."}, {"quantity": "segregation energy to the third atomic layer (between the dimer rows)", "definition": "As for the value before, at this site.", "eV": {"r²SCAN+rVV10": -1.13, "HSE06-D3(BJ)": -1.24, "rev-vdW-DF2": -0.77, "RPBE": -0.87}, "agreement": "The slab's 3 methods with dispersion agree on the sign, and span 0.47 eV, or 42% of r²SCAN+rVV10's value. RPBE, without dispersion, has the same sign as r²SCAN+rVV10."}, {"quantity": "segregation energy to the third atomic layer (under a dimer row)", "definition": "As for the value before, at this site.", "eV": {"r²SCAN+rVV10": -1.47, "HSE06-D3(BJ)": -1.63, "rev-vdW-DF2": -1.27, "RPBE": -1.34}, "agreement": "The slab's 3 methods with dispersion agree on the sign, and span 0.36 eV, or 24% of r²SCAN+rVV10's value. RPBE, without dispersion, has the same sign as r²SCAN+rVV10."}, {"quantity": "segregation energy to the fourth atomic layer (between the dimer rows)", "definition": "As for the value before, at this site.", "eV": {"r²SCAN+rVV10": -0.91, "HSE06-D3(BJ)": -0.96, "rev-vdW-DF2": -0.7, "RPBE": -0.75}, "agreement": "The slab's 3 methods with dispersion agree on the sign, and span 0.26 eV, or 29% of r²SCAN+rVV10's value. RPBE, without dispersion, has the same sign as r²SCAN+rVV10."}, {"quantity": "segregation energy to the fourth atomic layer (under a dimer row)", "definition": "As for the value before, at this site.", "eV": {"r²SCAN+rVV10": -1.18, "HSE06-D3(BJ)": -1.2, "rev-vdW-DF2": -1.2, "RPBE": -1.27}, "agreement": "The slab's 3 methods with dispersion agree on the sign, and span 0.02 eV, or 2% of r²SCAN+rVV10's value. RPBE, without dispersion, has the same sign as r²SCAN+rVV10."}, {"quantity": "segregation energy to the sixth atomic layer", "definition": "As for the value before, at this site.", "eV": {"r²SCAN+rVV10": -0.39, "HSE06-D3(BJ)": -0.41, "rev-vdW-DF2": -0.29, "RPBE": -0.33}, "agreement": "The slab's 3 methods with dispersion agree on the sign, and span 0.12 eV, or 31% of r²SCAN+rVV10's value. RPBE, without dispersion, has the same sign as r²SCAN+rVV10."}], "notes": ["In HSE06-D3(BJ) the total moment of 3 of the states doesn't fit the number of electrons, since levels are partly filled over the k-points. A state with a gap may lie lower in that method."], "states": {"about": "All of these are r²SCAN+rVV10's, unless a key names another method. An atom's number is its place in the cell, and a bonded neighbour is any atom within about 1.3 times the sum of the covalent radii, which at a saddle can be a mere contact. Bader's charges are left out where their basins were doubtful, and on a slab with covalent bonds between like atoms, where their signs can mislead. Löwdin's are on another scale, and are too positive by the electrons that their orbitals miss, as their mean shows. Atoms' moments are Hirshfeld's. A slab's gap and edges are those of the whole thin slab at its k-points, surface states and underside included, so they aren't the material's own. Those points omit Γ, so they can overstate even the slab's gap, and serve only to compare states. The dipole is the whole cell's, and is positive where its positive end is on top.", "each": [{"state": "Te in the top atomic layer", "formula": "Ge₁₁₁H₁₆Te", "forms_relaxed_by_dft": 3, "bonded_neighbours_Å": {"Te6": "Ge12 2.65, Ge13 2.65, Ge8 2.84"}, "loewdin_charges_e": {"Te6": 0.19, "mean of all atoms": 0.03}, "gap_eV": {"r²SCAN+rVV10": 0.24, "HSE06-D3(BJ)": 0.57}, "band_edges_from_the_vacuum_eV": {"r²SCAN+rVV10": {"highest_filled": -4.56, "lowest_empty": -4.32}, "HSE06-D3(BJ)": {"highest_filled": -4.66, "lowest_empty": -4.09}}, "dipole_e_Å": -0.08, "positions_Å": "Te6 5.83 5.83 25.88; Ge8 7.84 7.83 26.11; Ge12 7.05 4.06 24.32; Ge13 4.06 7.05 24.33"}, {"state": "Te in the second atomic layer", "formula": "Ge₁₁₁H₁₆Te", "forms_relaxed_by_dft": 6, "bonded_neighbours_Å": {"Te12": "Ge22 2.65, Ge20 2.68, Ge6 2.69, Ge4 2.74"}, "loewdin_charges_e": {"Te12": 0.44, "mean of all atoms": 0.03}, "gap_eV": {"r²SCAN+rVV10": 0.3, "HSE06-D3(BJ)": 0.61}, "band_edges_from_the_vacuum_eV": {"r²SCAN+rVV10": {"highest_filled": -4.75, "lowest_empty": -4.45}, "HSE06-D3(BJ)": {"highest_filled": -4.83, "lowest_empty": -4.23}}, "dipole_e_Å": -0.22, "positions_Å": "Ge4 8.71 3.08 26.10; Ge6 5.84 5.97 26.19; Te12 6.85 4.20 24.43; Ge20 5.36 2.59 22.89; Ge22 8.29 5.61 22.70"}, {"state": "Te in the third atomic layer (between the dimer rows)", "formula": "Ge₁₁₁H₁₆Te", "forms_relaxed_by_dft": 4, "bonded_neighbours_Å": {"Te20": "Ge26 2.69, Ge27 2.70, Ge9 2.71, Ge12 2.74"}, "loewdin_charges_e": {"Te20": 0.4, "mean of all atoms": 0.03}, "moments_muB": {"cell": 0.0, "Ge2": 0.53, "Ge5": -0.5}, "gap_eV": {"r²SCAN+rVV10": 0.41, "HSE06-D3(BJ)": 0.74}, "band_edges_from_the_vacuum_eV": {"r²SCAN+rVV10": {"highest_filled": -4.89, "lowest_empty": -4.48}, "HSE06-D3(BJ)": {"highest_filled": -5.0, "lowest_empty": -4.25}}, "dipole_e_Å": -0.32, "positions_Å": "Ge9 3.85 1.21 24.58; Ge12 7.31 4.23 24.61; Te20 5.51 2.78 23.13; Ge26 6.98 1.25 21.47; Ge27 3.99 4.25 21.45"}, {"state": "Te in the third atomic layer (under a dimer row)", "formula": "Ge₁₁₁H₁₆Te", "forms_relaxed_by_dft": 4, "bonded_neighbours_Å": {"Te22": "Ge28 2.63, Ge30 2.63, Ge12 2.74, Ge14 2.74, Ge5 3.23"}, "loewdin_charges_e": {"Te22": 0.41, "mean of all atoms": 0.03}, "gap_eV": {"r²SCAN+rVV10": 0.24, "HSE06-D3(BJ)": 0.57}, "band_edges_from_the_vacuum_eV": {"r²SCAN+rVV10": {"highest_filled": -4.87, "lowest_empty": -4.63}, "HSE06-D3(BJ)": {"highest_filled": -4.99, "lowest_empty": -4.41}}, "dipole_e_Å": -0.32, "positions_Å": "Ge5 10.22 4.77 25.21; Ge12 6.77 4.15 24.73; Ge14 9.44 7.04 24.65; Te22 8.20 5.46 22.79; Ge28 9.71 4.00 21.21; Ge30 6.74 7.02 21.24"}, {"state": "Te in the fourth atomic layer (between the dimer rows)", "formula": "Ge₁₁₁H₁₆Te", "forms_relaxed_by_dft": 3, "bonded_neighbours_Å": {"Te27": "Ge38 2.69, Ge35 2.70, Ge20 2.73, Ge21 2.73"}, "loewdin_charges_e": {"Te27": 0.37, "mean of all atoms": 0.03}, "moments_muB": {"cell": -1.0, "Ge6": -0.53}, "gap_eV": {"r²SCAN+rVV10": 0.0, "HSE06-D3(BJ)": 0.0}, "dipole_e_Å": -0.38, "positions_Å": "Ge20 5.67 2.63 23.29; Ge21 2.63 5.67 23.29; Te27 4.14 4.14 21.61; Ge35 2.67 2.67 19.89; Ge38 5.60 5.60 19.88"}, {"state": "Te in the fourth atomic layer (under a dimer row)", "formula": "Ge₁₁₁H₁₆Te", "forms_relaxed_by_dft": 4, "bonded_neighbours_Å": {"Te30": "Ge40 2.61, Ge38 2.62, Ge22 2.65"}, "loewdin_charges_e": {"Te30": 0.29, "mean of all atoms": 0.03}, "gap_eV": {"r²SCAN+rVV10": 0.47, "HSE06-D3(BJ)": 0.7}, "band_edges_from_the_vacuum_eV": {"r²SCAN+rVV10": {"highest_filled": -4.79, "lowest_empty": -4.32}, "HSE06-D3(BJ)": {"highest_filled": -4.8, "lowest_empty": -4.1}}, "dipole_e_Å": -0.28, "positions_Å": "Ge22 8.30 5.54 22.78; Te30 6.66 7.12 21.41; Ge38 5.40 5.38 19.90; Ge40 8.39 8.37 19.90"}, {"state": "Te in the sixth atomic layer", "formula": "Ge₁₁₁H₁₆Te", "forms_relaxed_by_dft": 3, "bonded_neighbours_Å": {"Te44": "Ge52 2.66, Ge54 2.68, Ge38 2.69, Ge36 2.70"}, "loewdin_charges_e": {"Te44": 0.4, "mean of all atoms": 0.03}, "moments_muB": {"cell": 1.0, "Ge2": 0.49}, "gap_eV": {"r²SCAN+rVV10": 0.0, "HSE06-D3(BJ)": 0.0}, "dipole_e_Å": -0.56, "positions_Å": "Ge36 8.30 2.52 20.26; Ge38 5.31 5.59 20.23; Te44 6.83 4.07 18.61; Ge52 5.34 2.59 16.98; Ge54 8.35 5.62 17.04"}, {"state": "Te in the ninth atomic layer", "formula": "Ge₁₁₁H₁₆Te", "forms_relaxed_by_dft": 4, "bonded_neighbours_Å": {"Te70": "Ge59 2.68, Ge76 2.69, Ge77 2.69, Ge62 2.74"}, "loewdin_charges_e": {"Te70": 0.35, "mean of all atoms": 0.03}, "moments_muB": {"cell": 1.0, "Ge62": 0.13}, "gap_eV": {"r²SCAN+rVV10": 0.0, "HSE06-D3(BJ)": 0.0}, "dipole_e_Å": -0.55, "positions_Å": "Ge59 4.02 4.02 15.85; Ge62 7.06 7.06 16.01; Te70 5.56 5.56 14.27; Ge76 7.00 3.96 12.66; Ge77 3.96 7.00 12.66"}]}, "notes_on_the_results": {"doubts": ["In the deep reference the dopant's carrier is spread out, while with the dopant in some shallower sites it's trapped on one other atom. Those values include that trapping, which a hybrid tends to favour.", "As DFT relaxed the state “Te in the top atomic layer”, Te6–Ge22 and Te6–Ge24 parted.", "As DFT relaxed the state “Te in the fourth atomic layer (under a dimer row)”, Ge7–Ge24 formed.", "The slab is bonded otherwise in the state “Te in the fourth atomic layer (under a dimer row)” than in “Te in the ninth atomic layer” (Ge2–Ge24, Ge6–Ge24 and Ge7–Ge24 formed), so the energy between them includes that rebuilding.", "The program warned of the electronic state or energy of the state “Te in the third atomic layer (between the dimer rows)” (cancelled moments)."]}, "run_times": ["r²SCAN+rVV10 relaxation in our DFT code, with the learned potential PET-MAD choosing the steps, 25 runs (128 atoms): 137 to 1,133 s each on 16 vCPUs (AMD EPYC, Intel Xeon).", "r²SCAN+rVV10 single point in our DFT code, with a search for lower electronic states, 25 runs (128 atoms): 363 to 2,812 s each on 16 vCPUs (AMD EPYC, Intel Xeon, Intel Xeon 6975P-C).", "r²SCAN+rVV10 relaxation in our DFT code, with the learned potential PET-MAD choosing the steps, 21 runs (128 atoms): 274 to 1,783 s each on 32 vCPUs (AMD EPYC, Intel Xeon).", "r²SCAN+rVV10 single point in our DFT code, with a search for lower electronic states, 21 runs (128 atoms): 259 to 2,246 s each on 32 vCPUs (AMD EPYC, Intel Xeon).", "rev-vdW-DF2 single point in our DFT code, with a search for lower electronic states, 4 runs (128 atoms): 258 to 459 s each on 16 vCPUs (AMD EPYC, Intel Xeon, Intel Xeon 6975P-C).", "RPBE single point in our DFT code, with a search for lower electronic states, 4 runs (128 atoms): 277 to 703 s each on 16 vCPUs (AMD EPYC, Intel Xeon).", "HSE06-D3(BJ) single point in our DFT code, with a search for lower electronic states, 8 runs (128 atoms): 35 to 66 s each on one H100.", "rev-vdW-DF2 single point in our DFT code, with a search for lower electronic states, 4 runs (128 atoms): 324 to 1,430 s each on 32 vCPUs (AMD EPYC, Intel Xeon).", "RPBE single point in our DFT code, with a search for lower electronic states, 4 runs (128 atoms): 197 to 1,474 s each on 32 vCPUs (AMD EPYC, Intel Xeon)."]}